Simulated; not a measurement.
{"formula": "FrHgBr2Cl", "space_group": "P4/mmm", "property": "band gap", "method": {"name": "HSE06, without phonons or spin–orbit coupling, but for the values that name the coupling", "program": "dft", "known_error": "In our tests HSE06 closed several narrow gaps, of up to 0.3 eV, and an optical one of 0.75 eV. A zero can also be false where the real crystal has a lower symmetry."}, "notes": ["The calculation keeps the crystal's symmetry, so it could miss a gap that needs orbitals or charges to order, or atoms to pair.", "The remaining notes are on the crystal's structure and ground state.", "Nearly all the compounds of Fr from which the hull is built are copies of like elements' compounds, so a missing competing phase is likelier than usual."], "values": {"band_gap_eV": 0.0, "band_gap_with_spin_orbit_eV": 0.0}, "structure": {"cell": {"a": 5.55, "c": 5.35}, "sites": [["Fr", "1a", 0, 0, 0], ["Hg", "1d", 0.5, 0.5, 0.5], ["Br", "2e", 0, 0.5, 0.5], ["Cl", "1c", 0.5, 0.5, 0]], "relaxed_in": "r²SCAN+rVV10", "starting_structure": "a guess, made by putting other elements into another crystal's structure, with its cell estimated from like compounds, by learned potentials and a fit to DFT's volumes"}, "ground_state": {"method": "r²SCAN+rVV10", "program": "dft", "energy_above_hull_meV_per_atom": 18, "band_gap_eV": 0.0, "band_gap_with_spin_orbit_eV": 0.0, "magnetic_order": "none"}, "notes_on_the_results": {"notes": ["When HSE06 is made self-consistent with spin–orbit coupling, there is still no gap."]}, "run_times": {"this_property": ["HSE06 single point with band energies (5 atoms, 5×5×5 k-mesh, bands at 5 k-points): 17 s on 16 vCPUs (Intel Xeon).", "r²SCAN+SOC single point with band energies (5 atoms, 150 k-points, with a search for the band edges over many further k-points): 30 s on 16 vCPUs (AMD EPYC).", "HSE06+SOC single point with band energies (5 atoms, 5×5×5 k-mesh, bands at 1 k-point): 66 min on 32 vCPUs (Intel Xeon).", "r²SCAN single point, 2 runs (5 atoms): 6 s (48 k-points) and 21 s (588 k-points) on 4 vCPUs (Intel Xeon).", "r²SCAN single point with band energies (5 atoms, 250 k-points, bands at 129 k-points): 25 s on 4 vCPUs (Intel Xeon).", "Together these used 36 vCPU-hours."]}}